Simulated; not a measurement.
{"formula": "Cs2TeI6", "space_group": "Fm-3m", "property": "an insulator's band gap by Slater's half-occupation idea, a semilocal stand-in for GW", "method": {"name": "the DFT-1/2 method, starting from the crystal as relaxed in r²SCAN+rVV10", "program": "VASP 6.6.1; Quantum ESPRESSO 7.5 for the free atoms' tabulated potentials", "run_in": "PBEsol-1/2", "in_general": "Ferreira, Marques and Teles's method (2008) adds to PBEsol the change in an atom's potential on losing half an electron, cut off to give the widest gap. It is self-consistent, without spin–orbit coupling. Against Tran and Blaha's measured gaps (2017), ours average 0.3 eV too wide for 32 semiconductors (at worst 1.0), and too narrow for five wide-gap oxides (0.5), seven wide-gap halides (1.0), and copper(I) oxide and halides (0.9). Quantum ESPRESSO's atomic code gives that change in the potential, and VASP the levels. Our own scripts trim the change, add it to the PAW data, choose the shells and radii, and find the band edges.", "caveats": ["Its base functional and its rule for d shells were kept here partly because the alternatives overshot measured gaps further, and this crystal may have been among those compared."]}, "values": {"band_gap_in_PBEsol-1/2_in_eV": 2.08, "excess_of_the_least_direct_gap_over_the_band_gap_in_PBEsol-1/2_in_eV": 0.24}, "structure": {"cell": {"a": 11.683}, "sites": [["Cs", "8c", 0.25, 0.25, 0.25], ["Te", "4a", 0, 0, 0], ["I", "24e", 0.252, 0, 0]], "relaxed_in": "r²SCAN+rVV10", "starting_structure": "a calculated one from the Materials Project"}, "notes_on_the_results": {"notes": ["Band gap in PBEsol-1/2, by VASP, on the structure that r²SCAN+rVV10 gave: 2.08 eV, indirect, from W to L. The least direct gap is 2.33 eV, at L.", "In plain PBEsol, the valence top's projection on the atoms' orbitals is 100% I p. Half an electron was taken from I 5p.", "The radius was scanned on a coarser k-mesh, where plain PBEsol gives a gap of 1.14 eV. With I 5p's potential cut off at 1.73, 2.02 and 2.37 Å, the gap is 1.93, 2.09 and 1.99 eV, so 2.06 Å was taken, at the peak of a curve through those.", "With the correction, the projection is 85% I p and 15% Te s at the valence top, and 58% Te p and 32% I p at the conduction bottom.", "Band gap in r²SCAN+rVV10 itself, by our DFT code in the ground state: 1.46 eV, indirect, from Γ to L."]}, "run_times": {"this_calculation": ["VASP, PBEsol-1/2 ground state and band-edge search, with the coarser runs that choose the correction (9 atoms, 3×3×3 k-mesh): 98 s on 16 vCPUs (Intel Xeon)."]}}